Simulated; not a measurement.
{"material": "amorphous Hf₇₆Ti₁₃Al₁₁ oxide", "nominal_atomic_percent": {"Al": 3.74, "Hf": 25.81, "O": 66.04, "Ti": 4.41}, "how_its_cells_were_made": "The learned potential PET-MAD-S 1.6 cooled 6 melts of about 101 atoms (starting temperature 4100 to 4400 K) at 90 to 97 K/ps, with its pressure corrected to DFT's, to 45% of their starting temperature, and then to 300 K in a few ps. VASP, in r²SCAN+rVV10 without spin, then relaxed each glass's atoms and volume at 0 K. Springs kept the hot anions from pairing. So fast a quench leaves more disorder than a real glass has, and the composition may really crystallise or unmix.", "cell": "Number 1 of 6. One cell's values scatter about the glass's.", "atoms_in_the_cell": {"Al": 4, "Hf": 26, "O": 66, "Ti": 4}, "structure": {"method": "A learned potential's quench, last relaxed in r²SCAN+rVV10 by our DFT code.", "cubic_cell_side_angstrom": 10.759, "positions_angstrom": {"Al": [[10.08, 5.75, 0.02], [3.43, 7.02, 6.39], [8.07, 7.38, 8.95], [5.97, 6.66, 4.27]], "Hf": [[5.74, 5.78, 7.65], [0.13, 8.25, 9.35], [5.35, 10.38, 2.61], [1.68, 5.61, 1.85], [8.47, 3.85, 8.93], [0.54, 5.42, 7.3], [2.95, 6.31, 9.64], [5.3, 1.88, 10.69], [5.16, 9.46, 9.71], [7.7, 3.87, 5.38], [10.14, 0.52, 8.39], [8.01, 1.36, 2.97], [10.4, 2.39, 0.28], [2.29, 2.31, 2.12], [10.12, 9.65, 3.38], [7.83, 10.2, 0.25], [10.45, 2.27, 5.1], [4.96, 9.85, 6.01], [1.76, 10.33, 6.46], [8.66, 7.84, 5.99], [9.79, 5.85, 3.76], [2.24, 4.18, 4.81], [2.58, 8.87, 3.65], [5.01, 3.59, 3.05], [4.68, 2.26, 6.69], [4.7, 7.29, 1.62]], "O": [[5.96, 0.87, 6.32], [8.37, 0.29, 7.56], [5.04, 6.55, 5.77], [5.51, 8.14, 3.41], [1.07, 6.37, 10.71], [8.91, 1.54, 1.14], [7.09, 8.71, 9.57], [3.43, 5.76, 0.8], [9.67, 10.07, 9.96], [3.29, 0.83, 6.42], [2.35, 5.72, 6.1], [3.59, 9.33, 1.92], [9.34, 2.1, 9.3], [0.83, 3.67, 6.18], [9.3, 4.13, 0.11], [1.08, 9.32, 2.3], [9.41, 8.13, 7.85], [9.42, 7.8, 3.93], [4.03, 10.25, 4.22], [4.06, 6.89, 7.98], [2.98, 4.14, 2.83], [4.09, 3.34, 5.08], [1.21, 0.94, 1.13], [10.08, 6.27, 5.92], [1.39, 7.06, 8.23], [1.03, 9.71, 4.75], [8.88, 3.71, 6.95], [8.36, 1.8, 5.23], [5.24, 5.54, 3.15], [9.4, 3.88, 4.18], [3.9, 0.13, 10.68], [6.7, 3.17, 9.74], [6.09, 3.97, 6.76], [6.4, 0.41, 9.82], [2.12, 4.5, 8.77], [7.3, 6.95, 7.29], [9.3, 7.27, 10.28], [6.49, 0.98, 1.51], [8.61, 9.96, 2.1], [7.3, 5.63, 9.24], [4.15, 7.86, 10.43], [1.41, 2.4, 3.98], [2.83, 7.05, 2.93], [3.27, 2.74, 0.23], [4.16, 1.63, 2.5], [6.8, 3.01, 3.71], [4.18, 2.3, 8.62], [3.06, 8.62, 5.82], [9.98, 0.94, 3.57], [1.03, 1.8, 9.36], [7.6, 5.95, 4.71], [4.49, 9.61, 7.88], [9.21, 9.77, 5.37], [10.26, 5.95, 1.83], [6.02, 9.23, 1.05], [6.82, 0.06, 3.93], [10.07, 5.24, 8.85], [6.82, 9.11, 5.97], [0.29, 1.0, 6.54], [0.97, 5.42, 3.81], [6.29, 6.33, 0.88], [0.81, 9.78, 8.08], [5.58, 3.59, 1.14], [0.97, 3.66, 1.23], [4.74, 5.08, 9.39], [1.68, 9.03, 10.38]], "Ti": [[7.8, 0.08, 5.92], [2.27, 10.14, 0.78], [2.54, 2.83, 9.36], [6.07, 4.89, 10.62]]}}, "density": {"method": "The volume that VASP's r²SCAN+rVV10 gave after the learned potential's quench.", "known_error": "It was 4% from the measured density (root mean square) in 45 oxide glasses and dense films.", "g_per_cm3": 7.99}, "thermal_conductivity": {"method": "Calculated by the harmonic theory of Allen and Feldman, in r²SCAN+rVV10 without spin, by our plane-wave PAW DFT code. That relaxed the cell's atoms again at its volume, to 0.003 eV/Å, and found its force constants by perturbation theory, at 500 eV and Γ. They were interpolated to 4×4×4 wavevectors, with the long-ranged forces of the Born charges. A mode's diffusivity sums its couplings to the others by the heat flux, and we gave that sum's delta function a Gaussian's standard deviation of 1.2 meV, which is four spacings of the lower half of the modes. The modes have Bose–Einstein statistics, and the structure is frozen at every temperature. Anharmonicity, the long free paths of sound waves, any electrons' heat and a film's interfaces are left out.", "known_error": "It usually reads low, and it failed its check on films. For about 55 bulk oxide glasses at room temperature, it gave a median 0.8 of the measured value, and 0.65 to 1.1 for eight in ten. About a quarter of those were measured as diffusivities, which we multiplied by our own heat capacities. For 19 oxide and nitride films the median was 0.8 too, but that range was 0.5 to 1.6, and it predicted the changes between one laboratory's films no better than assuming none. In–Zn and In–Ga–Zn oxides read 0.45 to 0.75, and no oxide of Hf or Zr could be checked. Other temperatures are nearly unchecked, and the cold values can be much lower still, as Si₃N₄'s was at 100 K.", "at_300_k_w_per_m_k": 0.821, "along_x_y_and_z_at_300_k_w_per_m_k": [0.828, 0.756, 0.879], "by_temperature_w_per_m_k": {"100 K": 0.39, "150 K": 0.544, "200 K": 0.664, "250 K": 0.755, "300 K": 0.821, "400 K": 0.907, "500 K": 0.955, "600 K": 0.985}}, "dielectric_response": {"method": "Perturbation theory in r²SCAN+rVV10 by our DFT code, on a shifted 2×2×2 mesh, with the ions' part from the harmonic modes at Γ. One soft mode can dominate that part in a cell.", "known_error": "These weren't themselves checked against measurements. In 356 oxide cells both constants were a median 2% above those of a method in VASP, whose static constant erred by about 25% against measured oxides. That one was 1.6 to 1.8 times too high for five of nine films with much La or Zr, and only 0.4 to 0.6 of the four highest measured constants, those of Nb₂O₅, SrTa₂O₆, LaLuO₃ and a bismuth borate.", "electronic_dielectric_constant": 4.19, "static_dielectric_constant": 17.2, "mean_born_charges_e": {"Al": 3.05, "Hf": 5.0, "O": -2.43, "Ti": 4.49}}, "run_times": ["r²SCAN+rVV10 relaxation, perturbation theory with a field and Allen–Feldman sums in our DFT code (100 atoms): 812 s on 16 vCPUs (AMD EPYC)."]}